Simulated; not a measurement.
{"material": "HfSi on InAs(001)", "family": "semiconductors under one contact", "design": {"semiconductor": "InAs", "face": "(001)", "contact": "HfSi"}, "name": "HfSi on InAs(001)", "semiconductor": "InAs", "semiconductor_face": "(001)", "contact": "HfSi", "contact_structure": "FeB type", "contact_space_group": "Pnma", "spin": "none, so any magnetic order is left out", "terminating_element": null, "segregated_element": null, "method": "Periodic cells of alternating semiconductor and contact, each with two interfaces and its own orientation of the contact, which takes the strain. The learned potential PET-MAD chose each cell's endings and arrangement. Our DFT code then relaxed all but the semiconductor's middle in r²SCAN (PAW, 480 eV). A barrier joins r²SCAN's Fermi level to the bulk's HSE06 band edges through the electrostatic potential in that middle, with spin–orbit coupling in the valence edge. It and the interface energy are means of the cell's two interfaces. The interface energy is against the bulk semiconductor and the strained contact, whose strain energy is the learned potential's, at the chemical potentials given, which are in the middle of any range that is left free, and against the pure element for any added atoms. That with no reservoir has each cell at the potentials that favour it least, of those that the two crystals allow. A relaxation has settled once its forces are under 0.12 eV/Å and the next step promises under 0.03 eV, or once they are under 0.35 eV/Å and two steps have gained under 0.03 eV.", "check_against_measurements": {"summary": "The calculated electron barriers were compared with 84 published values, for cleanly laid metals and a few silicides on 16 semiconductors, and their difference between two semiconductors under one contact was 0.42 eV off (root mean square), or 0.38 eV without two partly finished cases. Diamond, SiC, GaN and ZnO were then set aside, as their barriers had been 0.6 to 1.2 eV off in separate checks of changing the contact, and on the other eleven it was 0.30 eV off, against 0.58 eV for predicting none, with barriers that were 0.16 eV too low on average, and nearly 0.4 eV on ZnS, ZnTe and CdTe. The difference between two contacts on one III–V crystal was worse than predicting none, and so was that between two nitrides or other such compounds on Si or Ge. On Ge, counting a later comparison, six of the seven contacts that were calculated under 0.35 eV measure 0.49 to 0.60. The ordered alloys, InAs, GaSb, AlSb, AlP, BP, BAs, BeTe, CdSe, the polar faces of CdS, compound contacts on any of these but Si and Ge, hole barriers, interface energies and the effect of changing the face are unchecked.", "properties": {"electron barrier": {"bar": "missed, with an error in a change of 0.42 eV, against a bar of 0.40 and 1.50 for predicting no change, once two partly finished cases are counted", "least_change_taken_as_resolved": "0.45 eV"}}, "failed": {"a barrier's change between two contacts on one III–V crystal": "an error in a change of 0.22 eV, against a bar of 0.40 and 0.17 for predicting no change", "a barrier's change between two nitrides or other such compounds on Si or Ge": "an error in a change of 0.36 eV, against a bar of 0.40 and 0.26 for predicting no change"}}, "notes": ["arsenic's chemical potential is against its layers as r²SCAN relaxed them, which lie much further apart than in grey arsenic", "every interface is clean and at 0 K; the search lets the outer 3 to 4 Å of each crystal mix, which for a reactive metal can take up most or all of the contact, as that may be only 11 Å thick", "the search is short and can miss the lowest arrangement, and the barriers have no image lowering or band bending", "the k-mesh is shifted to leave out the zone's centre, so states at a band's very edge aren't sampled; a negative barrier means that the Fermi level lies in the band, and its size is rough", "VASP supplied the band edges' small steps from the k-mesh to the true extrema, and the spin–orbit shift"], "caution": "Some of these results are doubtful; see the notes after them.", "electron_barrier_eV": -0.4, "hole_barrier_eV": 0.65, "hse06_band_gap_eV": 0.25, "interface_energy_J_per_m2": 0.65, "interface_energy_with_no_reservoir_J_per_m2": 1.63, "values_are": "means over the cells", "cells_without_a_result": 0, "barrier_standard_error_eV": 0.08, "barrier_standard_error_is": "from the 0.14 eV by which such a contact's cells usually scatter", "chemical_potentials_against_the_elements_eV": {"In": -0.39, "As": -0.39, "Hf": -0.86, "Si": -0.86}, "cells": [{"contact_face": "(100)", "contact_strains_percent": [0.7, -6.0], "area_angstrom2": 111.9, "formula": "As57Hf48In48Si36", "electron_barrier_eV": -0.3, "hole_barrier_eV": 0.55, "interface_energy_J_per_m2": 0.67, "rough_electron_barriers_at_the_semiconductors_upper_and_lower_faces_from_the_field_in_its_middle_eV": [-0.36, -0.25], "k_mesh": [4, 2, 1], "largest_force_eV_per_angstrom": 0.074, "relaxation_settled": true, "thickest_mixed_layer_angstrom": 0.0, "contact_atoms": 84, "contact_atoms_over_3.6_angstrom_from_the_semiconductors": 60, "structure_from_the_learned_potential": {"lattice_angstrom": [[8.638, 0.0, 0.0], [0.0, 12.957, 0.0], [-3.387, 0.706, 39.062]], "species": ["Si", "Si", "Si", "Si", "Si", "Si", "Si", "Si", "Si", "Si", "Si", "Si", "Hf", "Hf", "Hf", "Hf", "Hf", "Hf", "Hf", "Hf", "Hf", "Hf", "Hf", "Hf", "As", "As", "As", "As", "As", "As", "As", "In", "In", "In", "In", "In", "In", "As", "As", "As", "As", "As", "As", "In", "In", "In", "In", "In", "In", "As", "As", "As", "As", "As", "As", "In", "In", "In", "In", "In", "In", "As", "As", "As", "As", "As", "As", "In", "In", "In", "In", "In", "In", "As", "As", "As", "As", "As", "As", "In", "In", "In", "In", "In", "In", "As", "As", "As", "As", "As", "As", "In", "In", "In", "In", "In", "In", "As", "As", "As", "As", "As", "As", "In", "In", "In", "In", "In", "In", "As", "As", "As", "As", "As", "As", "In", "In", "In", "In", "In", "In", "As", "As", "As", "As", "As", "As", "As", "As", "Hf", "Hf", "Hf", "Hf", "Hf", "Hf", "Hf", "Hf", "Hf", "Hf", "Hf", "Hf", "Si", "Si", "Si", "Si", "Si", "Si", "Si", "Si", "Si", "Si", "Si", "Si", "Hf", "Hf", "Hf", "Hf", "Hf", "Hf", "Hf", "Hf", "Hf", "Hf", "Hf", "Hf", "Si", "Si", "Si", "Si", "Si", "Si", "Si", "Si", "Si", "Si", "Si", "Si", "Hf", "Hf", "Hf", "Hf", "Hf", "Hf", "Hf", "Hf", "Hf", "Hf", "Hf", "Hf"], "cartesian_positions_angstrom": [[2.743, 10.164, -16.914], [8.495, 12.321, -16.91], [5.612, 1.524, -16.906], [2.73, 3.711, -16.904], [8.504, 5.861, -16.884], [5.633, 8.006, -16.876], [3.361, 1.47, -16.252], [0.515, 10.084, -16.244], [3.389, 7.922, -16.215], [0.48, 3.629, -16.218], [6.264, 12.249, -16.172], [6.285, 5.771, -16.158], [4.92, 3.677, -15.424], [2.034, 12.31, -15.427], [7.793, 1.503, -15.42], [4.89, 10.162, -15.412], [2.022, 5.837, -15.379], [7.823, 8.008, -15.376], [2.022, 9.074, -14.28], [4.792, 0.478, -14.281], [1.974, 2.632, -14.264], [7.849, 11.162, -14.249], [4.868, 6.914, -14.209], [7.843, 4.731, -14.136], [6.301, 9.103, -13.489], [6.295, 2.556, -13.484], [3.505, 4.689, -13.472], [0.51, 0.392, -13.472], [3.5, 11.22, -13.393], [0.557, 6.942, -13.343], [0.752, 3.341, -11.951], [2.829, 1.11, -11.944], [2.879, 6.911, -11.768], [6.392, 6.344, -11.675], [1.55, 10.641, -11.452], [7.145, 10.588, -11.285], [7.106, 2.25, -10.984], [1.9, 4.743, -10.244], [6.476, 12.856, -9.996], [6.636, 8.425, -9.902], [2.29, 8.657, -9.857], [2.109, 12.742, -9.859], [6.356, 4.432, -9.799], [4.061, 4.249, -8.525], [8.588, 4.487, -8.394], [4.323, 12.872, -8.395], [4.46, 8.611, -8.372], [8.563, 0.044, -8.341], [0.112, 8.599, -8.351], [4.282, 2.125, -6.936], [4.285, 6.401, -6.918], [4.351, 10.755, -6.851], [0.004, 2.248, -6.913], [0.011, 6.521, -6.785], [0.01, 10.805, -6.878], [6.478, 10.797, -5.344], [6.478, 2.16, -5.344], [6.478, 6.478, -5.344], [2.16, 10.797, -5.344], [2.16, 2.16, -5.344], [2.16, 6.478, -5.344], [6.478, 0.0, -3.818], [6.478, 4.319, -3.818], [6.478, 8.638, -3.818], [2.16, 0.0, -3.818], [2.16, 4.319, -3.818], [2.16, 8.638, -3.818], [0.0, 8.638, -2.29], [0.0, 0.0, -2.29], [0.0, 4.319, -2.29], [4.319, 8.638, -2.29], [4.319, 0.0, -2.29], [4.319, 4.319, -2.29], [0.0, 10.797, -0.764], [0.0, 2.16, -0.764], [0.0, 6.478, -0.764], [4.319, 10.797, -0.764], [4.319, 2.16, -0.764], [4.319, 6.478, -0.764], [2.16, 6.478, 0.764], [2.16, 10.797, 0.764], [2.16, 2.16, 0.764], [6.478, 6.478, 0.764], [6.478, 10.797, 0.764], [6.478, 2.16, 0.764], [2.16, 8.638, 2.29], [2.16, 0.0, 2.29], [2.16, 4.319, 2.29], [6.478, 8.638, 2.29], [6.478, 0.0, 2.29], [6.478, 4.319, 2.29], [4.319, 4.319, 3.818], [4.319, 8.638, 3.818], [4.319, 0.0, 3.818], [0.0, 4.319, 3.818], [0.0, 8.638, 3.818], [0.0, 0.0, 3.818], [4.319, 6.478, 5.344], [4.319, 10.797, 5.344], [4.319, 2.16, 5.344], [0.0, 6.478, 5.344], [0.0, 10.797, 5.344], [0.0, 2.16, 5.344], [6.478, 2.161, 6.778], [6.478, 6.399, 6.819], [6.478, 10.881, 6.816], [2.16, 2.16, 6.893], [2.146, 6.397, 6.914], [2.171, 10.892, 6.916], [6.469, 8.642, 8.217], [6.528, 4.237, 8.35], [6.435, 0.083, 8.347], [2.155, 8.642, 8.449], [1.856, 4.246, 8.534], [2.466, 0.08, 8.542], [4.22, 4.281, 9.622], [0.098, 0.075, 9.632], [8.527, 8.679, 9.802], [4.411, 8.623, 9.811], [4.685, 0.118, 10.387], [8.292, 4.226, 10.379], [4.942, 6.356, 11.015], [8.045, 10.942, 11.023], [8.0, 1.172, 12.108], [4.959, 3.193, 12.11], [4.98, 9.774, 12.183], [7.977, 7.554, 12.19], [2.105, 5.428, 12.233], [2.196, 11.906, 12.238], [6.477, 5.4, 12.951], [6.517, 11.891, 12.962], [3.656, 7.494, 13.04], [0.698, 9.8, 13.053], [3.632, 1.033, 13.073], [0.713, 3.318, 13.072], [6.47, 2.181, 14.079], [6.469, 8.661, 14.136], [3.573, 4.308, 14.16], [0.716, 0.052, 14.172], [3.579, 10.803, 14.18], [0.714, 6.51, 14.188], [2.239, 8.707, 14.975], [2.231, 2.236, 14.991], [5.145, 0.077, 14.988], [5.142, 6.54, 14.987], [7.993, 10.908, 15.001], [7.984, 4.422, 15.001], [5.748, 4.295, 15.642], [8.618, 2.175, 15.655], [5.757, 10.788, 15.654], [-0.007, 8.651, 15.666], [2.89, -0.0, 15.674], [2.89, 6.469, 15.674], [7.258, 0.052, 16.612], [7.259, 6.524, 16.616], [4.378, 2.195, 16.606], [1.499, 10.839, 16.62], [4.381, 8.673, 16.609], [1.492, 4.36, 16.62], [1.499, 1.129, 17.647], [1.506, 7.605, 17.653], [7.257, 3.293, 17.652], [4.392, 11.917, 17.65], [7.262, 9.769, 17.652], [4.392, 5.439, 17.648], [8.63, 11.864, 18.615], [8.626, 5.39, 18.62], [5.744, 1.068, 18.611], [2.871, 9.699, 18.614], [5.746, 7.544, 18.614], [2.865, 3.223, 18.611], [8.002, 1.173, 19.214], [8.006, 7.651, 19.217], [5.117, 3.332, 19.213], [2.248, 11.969, 19.213], [5.124, 9.805, 19.218], [2.248, 5.494, 19.212], [6.486, 11.906, 20.168], [6.477, 5.432, 20.176], [3.603, 1.108, 20.176], [0.736, 9.743, 20.182], [3.609, 7.585, 20.191], [0.723, 3.275, 20.174], [0.74, 0.035, 21.214], [0.748, 6.518, 21.223], [6.483, 2.199, 21.206], [3.613, 10.83, 21.219], [6.499, 8.668, 21.217], [3.606, 4.356, 21.213]]}, "structure_relaxed_in_r2scan": {"lattice_angstrom": [[8.638, 0.0, 0.0], [0.0, 12.957, 0.0], [-3.404, 0.682, 39.068]], "species": ["Si", "Si", "Si", "Si", "Si", "Si", "Si", "Si", "Si", "Si", "Si", "Si", "Hf", "Hf", "Hf", "Hf", "Hf", "Hf", "Hf", "Hf", "Hf", "Hf", "Hf", "Hf", "As", "As", "As", "As", "As", "As", "As", "In", "In", "In", "In", "In", "In", "As", "As", "As", "As", "As", "As", "In", "In", "In", "In", "In", "In", "As", "As", "As", "As", "As", "As", "In", "In", "In", "In", "In", "In", "As", "As", "As", "As", "As", "As", "In", "In", "In", "In", "In", "In", "As", "As", "As", "As", "As", "As", "In", "In", "In", "In", "In", "In", "As", "As", "As", "As", "As", "As", "In", "In", "In", "In", "In", "In", "As", "As", "As", "As", "As", "As", "In", "In", "In", "In", "In", "In", "As", "As", "As", "As", "As", "As", "In", "In", "In", "In", "In", "In", "As", "As", "As", "As", "As", "As", "As", "As", "Hf", "Hf", "Hf", "Hf", "Hf", "Hf", "Hf", "Hf", "Hf", "Hf", "Hf", "Hf", "Si", "Si", "Si", "Si", "Si", "Si", "Si", "Si", "Si", "Si", "Si", "Si", "Hf", "Hf", "Hf", "Hf", "Hf", "Hf", "Hf", "Hf", "Hf", "Hf", "Hf", "Hf", "Si", "Si", "Si", "Si", "Si", "Si", "Si", "Si", "Si", "Si", "Si", "Si", "Hf", "Hf", "Hf", "Hf", "Hf", "Hf", "Hf", "Hf", "Hf", "Hf", "Hf", "Hf"], "cartesian_positions_angstrom": [[2.758, 10.182, -16.941], [8.497, 12.345, -16.952], [5.618, 1.54, -16.938], [2.734, 3.729, -16.943], [8.503, 5.872, -16.909], [5.643, 8.03, -16.91], [3.36, 1.469, -16.28], [0.529, 10.08, -16.258], [3.4, 7.915, -16.232], [0.488, 3.624, -16.231], [6.256, 12.247, -16.2], [6.281, 5.78, -16.16], [4.911, 3.677, -15.446], [2.03, 12.301, -15.448], [7.799, 1.486, -15.432], [4.896, 10.15, -15.42], [2.032, 5.822, -15.403], [7.825, 8.01, -15.392], [2.034, 9.04, -14.283], [4.76, 0.464, -14.298], [1.973, 2.617, -14.288], [7.837, 11.184, -14.314], [4.855, 6.925, -14.204], [7.839, 4.736, -14.153], [6.324, 9.097, -13.477], [6.272, 2.532, -13.494], [3.503, 4.666, -13.466], [0.507, 0.369, -13.444], [3.502, 11.216, -13.378], [0.557, 6.938, -13.345], [0.761, 3.358, -11.926], [2.825, 1.172, -11.924], [2.924, 6.974, -11.808], [6.386, 6.31, -11.69], [1.547, 10.691, -11.466], [7.177, 10.541, -11.292], [7.113, 2.261, -11.011], [1.892, 4.788, -10.221], [6.501, 12.845, -10.006], [6.617, 8.402, -9.878], [2.262, 8.667, -9.856], [2.124, 12.753, -9.844], [6.336, 4.416, -9.771], [4.031, 4.233, -8.533], [8.582, 4.48, -8.407], [4.342, 12.858, -8.412], [4.43, 8.614, -8.378], [8.583, 0.031, -8.348], [0.104, 8.586, -8.35], [4.288, 2.115, -6.922], [4.284, 6.398, -6.907], [4.347, 10.753, -6.838], [0.003, 2.244, -6.904], [0.009, 6.507, -6.775], [0.006, 10.797, -6.862], [6.478, 10.797, -5.344], [6.478, 2.16, -5.344], [6.478, 6.478, -5.344], [2.16, 10.797, -5.344], [2.16, 2.16, -5.344], [2.16, 6.478, -5.344], [6.478, 0.0, -3.818], [6.478, 4.319, -3.818], [6.478, 8.638, -3.818], [2.16, 0.0, -3.818], [2.16, 4.319, -3.818], [2.16, 8.638, -3.818], [0.0, 8.638, -2.29], [0.0, 0.0, -2.29], [0.0, 4.319, -2.29], [4.319, 8.638, -2.29], [4.319, 0.0, -2.29], [4.319, 4.319, -2.29], [0.0, 10.797, -0.764], [0.0, 2.16, -0.764], [0.0, 6.478, -0.764], [4.319, 10.797, -0.764], [4.319, 2.16, -0.764], [4.319, 6.478, -0.764], [2.16, 6.478, 0.764], [2.16, 10.797, 0.764], [2.16, 2.16, 0.764], [6.478, 6.478, 0.764], [6.478, 10.797, 0.764], [6.478, 2.16, 0.764], [2.16, 8.638, 2.29], [2.16, 0.0, 2.29], [2.16, 4.319, 2.29], [6.478, 8.638, 2.29], [6.478, 0.0, 2.29], [6.478, 4.319, 2.29], [4.319, 4.319, 3.818], [4.319, 8.638, 3.818], [4.319, 0.0, 3.818], [0.0, 4.319, 3.818], [0.0, 8.638, 3.818], [0.0, 0.0, 3.818], [4.319, 6.478, 5.344], [4.319, 10.797, 5.344], [4.319, 2.16, 5.344], [0.0, 6.478, 5.344], [0.0, 10.797, 5.344], [0.0, 2.16, 5.344], [6.478, 2.163, 6.796], [6.474, 6.386, 6.831], [6.483, 10.892, 6.828], [2.159, 2.162, 6.889], [2.15, 6.402, 6.934], [2.167, 10.885, 6.935], [6.47, 8.642, 8.191], [6.485, 4.24, 8.354], [6.472, 0.083, 8.353], [2.156, 8.643, 8.466], [1.824, 4.245, 8.508], [2.494, 0.085, 8.51], [4.171, 4.298, 9.657], [0.143, 0.063, 9.659], [8.509, 8.676, 9.82], [4.436, 8.636, 9.83], [4.725, 0.093, 10.404], [8.238, 4.271, 10.405], [4.971, 6.359, 10.976], [8.024, 10.952, 10.991], [8.036, 1.185, 12.138], [4.925, 3.184, 12.134], [4.998, 9.78, 12.187], [7.962, 7.55, 12.193], [2.158, 5.409, 12.228], [2.176, 11.912, 12.236], [6.461, 5.402, 12.984], [6.544, 11.889, 12.996], [3.675, 7.468, 13.085], [0.693, 9.825, 13.094], [3.665, 0.991, 13.104], [0.693, 3.354, 13.109], [6.468, 2.19, 14.122], [6.476, 8.664, 14.157], [3.574, 4.321, 14.205], [0.73, 0.054, 14.218], [3.588, 10.818, 14.202], [0.728, 6.518, 14.202], [2.243, 8.713, 15.0], [2.236, 2.236, 15.011], [5.156, 0.072, 15.028], [5.146, 6.546, 15.031], [7.998, 10.916, 15.043], [7.978, 4.436, 15.039], [5.748, 4.281, 15.688], [8.625, 2.164, 15.695], [5.76, 10.77, 15.694], [0.0, 8.633, 15.7], [2.897, -0.016, 15.718], [2.887, 6.459, 15.717], [7.267, 0.044, 16.627], [7.261, 6.521, 16.624], [4.375, 2.185, 16.624], [1.505, 10.828, 16.636], [4.385, 8.664, 16.625], [1.498, 4.352, 16.63], [1.494, 1.11, 17.685], [1.501, 7.594, 17.688], [7.248, 3.275, 17.686], [4.388, 11.892, 17.692], [7.255, 9.747, 17.686], [4.381, 5.42, 17.688], [8.626, 11.837, 18.606], [8.624, 5.373, 18.607], [5.743, 1.046, 18.603], [2.875, 9.677, 18.608], [5.745, 7.521, 18.61], [2.86, 3.202, 18.604], [7.996, 1.181, 19.234], [8.002, 7.657, 19.243], [5.108, 3.342, 19.24], [2.24, 11.972, 19.235], [5.126, 9.811, 19.247], [2.243, 5.505, 19.238], [6.494, 11.913, 20.148], [6.483, 5.44, 20.157], [3.6, 1.113, 20.144], [0.742, 9.752, 20.16], [3.613, 7.594, 20.164], [0.724, 3.283, 20.146], [0.719, 0.027, 21.22], [0.739, 6.512, 21.228], [6.47, 2.192, 21.206], [3.602, 10.826, 21.222], [6.483, 8.651, 21.232], [3.587, 4.35, 21.23]]}}, {"contact_face": "(011)", "contact_strains_percent": [5.9, -0.5], "area_angstrom2": 93.3, "formula": "As48Hf41In40Si32", "electron_barrier_eV": -0.45, "hole_barrier_eV": 0.7, "interface_energy_J_per_m2": 0.49, "rough_electron_barriers_at_the_semiconductors_upper_and_lower_faces_from_the_field_in_its_middle_eV": [-0.35, -0.55], "k_mesh": [4, 4, 1], "largest_force_eV_per_angstrom": 0.078, "relaxation_settled": true, "thickest_mixed_layer_angstrom": 0.7, "contact_atoms": 73, "contact_atoms_over_3.6_angstrom_from_the_semiconductors": 50, "structure_from_the_learned_potential": {"lattice_angstrom": [[4.319, 8.638, 0.0], [-8.638, 4.319, 0.0], [4.456, -1.196, 40.415]], "species": ["Hf", "Hf", "Hf", "Hf", "Si", "Si", "Si", "Si", "Si", "Si", "Si", "Si", "Hf", "Hf", "Hf", "Hf", "Hf", "Hf", "Hf", "Hf", "As", "As", "As", "As", "As", "Hf", "As", "In", "In", "In", "In", "In", "As", "As", "As", "As", "As", "In", "In", "In", "In", "In", "As", "As", "As", "As", "As", "In", "In", "In", "In", "In", "As", "As", "As", "As", "As", "In", "In", "In", "In", "In", "As", "As", "As", "As", "As", "In", "In", "In", "In", "In", "As", "As", "As", "As", "As", "In", "In", "In", "In", "In", "As", "As", "As", "As", "As", "In", "In", "In", "In", "In", "As", "As", "As", "As", "As", "In", "In", "In", "In", "In", "As", "As", "As", "As", "As", "As", "As", "Hf", "Hf", "Hf", "Hf", "Hf", "Hf", "Hf", "Hf", "Si", "Si", "Si", "Si", "Si", "Si", "Si", "Si", "Hf", "Hf", "Hf", "Hf", "Hf", "Hf", "Hf", "Hf", "Si", "Si", "Si", "Si", "Si", "Si", "Si", "Si", "Hf", "Hf", "Hf", "Hf", "Hf", "Hf", "Hf", "Hf", "Si", "Si", "Si", "Si", "Si", "Si", "Si", "Si", "Hf", "Hf", "Hf", "Hf"], "cartesian_positions_angstrom": [[-4.786, 6.468, -17.496], [-1.827, 8.57, -17.481], [0.288, 2.092, -17.463], [1.781, 8.708, -17.447], [-0.189, 10.665, -16.746], [-2.163, 5.8, -16.744], [-4.31, 12.251, -16.706], [1.967, 4.215, -16.693], [-0.025, 7.1, -16.136], [-4.182, 8.679, -16.089], [-6.65, 4.886, -15.924], [-2.099, 2.429, -15.838], [-4.09, 4.306, -15.35], [-0.329, 4.458, -15.255], [2.566, 6.406, -15.205], [-2.569, 10.799, -15.171], [0.509, 9.242, -14.614], [-0.432, 0.817, -14.56], [-6.045, 7.066, -14.555], [-2.393, 7.225, -14.558], [-4.315, 9.028, -13.75], [0.192, 6.711, -13.478], [-4.973, 2.515, -13.276], [0.313, 2.984, -13.093], [-4.051, 5.727, -13.032], [-2.438, 3.464, -12.999], [-4.614, 11.749, -12.858], [2.419, 9.517, -11.922], [-6.308, 6.437, -11.443], [-1.87, 6.54, -11.442], [1.929, 6.285, -11.367], [-2.44, 10.971, -11.348], [-2.109, 4.155, -10.266], [-2.203, 8.711, -9.99], [-6.381, 8.517, -9.881], [-6.508, 4.408, -9.832], [2.099, 8.342, -9.678], [-0.056, 4.278, -8.527], [-4.178, 4.341, -8.526], [-0.118, 8.689, -8.316], [-4.272, 8.629, -8.317], [-0.003, 0.024, -8.273], [0.005, 10.874, -6.901], [-4.295, 6.432, -6.898], [-4.3, 10.789, -6.843], [-0.015, 2.217, -6.873], [-0.03, 6.435, -6.935], [2.16, 6.478, -5.344], [-2.16, 2.16, -5.344], [-2.16, 6.478, -5.344], [-2.16, 10.797, -5.344], [-6.478, 6.478, -5.344], [2.16, 8.638, -3.818], [-2.16, 4.319, -3.818], [-2.16, 8.638, -3.818], [-6.478, 4.319, -3.818], [2.16, 4.319, -3.818], [-4.319, 8.638, -2.29], [0.0, 0.0, -2.29], [0.0, 4.319, -2.29], [0.0, 8.638, -2.29], [-4.319, 4.319, -2.29], [-4.319, 10.797, -0.764], [0.0, 2.16, -0.764], [0.0, 6.478, -0.764], [-4.319, 2.16, -0.764], [-4.319, 6.478, -0.764], [-2.16, 6.478, 0.764], [-2.16, 10.797, 0.764], [-6.478, 6.478, 0.764], [2.16, 6.478, 0.764], [-2.16, 2.16, 0.764], [-2.16, 8.638, 2.29], [-6.478, 4.319, 2.29], [2.16, 4.319, 2.29], [2.16, 8.638, 2.29], [-2.16, 4.319, 2.29], [0.0, 4.319, 3.818], [0.0, 8.638, 3.818], [-4.319, 4.319, 3.818], [-4.319, 8.638, 3.818], [4.319, 8.638, 3.818], [0.0, 6.478, 5.344], [-4.319, 2.16, 5.344], [-4.319, 6.478, 5.344], [-4.319, 10.797, 5.344], [0.0, 2.16, 5.344], [-6.468, 6.454, 6.872], [2.19, 6.46, 6.811], [-2.174, 2.164, 6.867], [-2.194, 6.538, 6.86], [-2.154, 10.778, 6.893], [2.148, 8.593, 8.324], [-6.424, 8.651, 8.373], [-2.224, 4.368, 8.378], [-6.533, 4.304, 8.436], [-2.11, 8.636, 8.527], [0.007, 4.797, 9.759], [0.076, 7.71, 9.783], [-4.366, 4.407, 9.92], [-0.084, 0.184, 9.932], [-4.323, 8.735, 9.97], [-0.34, 2.55, 11.224], [-5.109, 6.475, 11.564], [-4.07, 11.082, 11.765], [1.531, 8.594, 11.871], [-4.613, 2.982, 12.283], [-2.045, 6.807, 12.41], [1.684, 5.063, 12.451], [-4.232, 8.671, 13.112], [-2.052, 2.151, 13.148], [-7.146, 6.738, 13.151], [-0.607, 8.938, 13.276], [-4.056, 5.192, 13.841], [2.472, 7.238, 13.872], [-2.611, 11.677, 13.882], [-0.511, 5.247, 14.032], [-0.245, 0.702, 14.554], [-2.449, 7.278, 14.721], [2.087, 4.527, 14.757], [-4.367, 2.419, 14.777], [-6.426, 5.285, 15.315], [-2.318, 3.701, 15.349], [0.113, 7.458, 15.371], [-4.433, 10.132, 15.371], [0.254, 2.949, 16.113], [-1.858, 9.484, 16.134], [-4.787, 7.385, 16.132], [1.721, 9.568, 16.149], [-1.829, 5.882, 16.92], [-4.0, 12.356, 16.891], [-4.752, 3.849, 16.938], [1.743, 5.973, 16.949], [-4.315, 9.583, 17.692], [-2.172, 3.122, 17.694], [-0.183, 7.999, 17.694], [-6.681, 5.829, 17.671], [-0.07, 4.416, 18.366], [-2.23, 10.928, 18.375], [-4.184, 6.047, 18.386], [2.282, 8.197, 18.377], [0.355, 10.219, 19.142], [-6.117, 8.041, 19.138], [-2.542, 8.156, 19.152], [-0.398, 1.657, 19.136], [0.378, 6.618, 19.921], [-6.08, 4.477, 19.924], [-2.517, 4.558, 19.94], [-4.687, 11.043, 19.91], [-2.097, 10.366, 20.699], [0.063, 3.841, 20.68], [2.027, 8.739, 20.691], [-4.435, 6.571, 20.694], [2.151, 5.181, 21.36], [-4.313, 3.023, 21.381], [-1.974, 6.779, 21.386], [-8.445, 4.612, 21.371], [-1.743, 2.312, 22.166], [-3.892, 8.791, 22.101], [-0.341, 8.896, 22.147], [-6.8, 6.728, 22.149]]}, "structure_relaxed_in_r2scan": {"lattice_angstrom": [[4.319, 8.638, 0.0], [-8.638, 4.319, 0.0], [4.506, -1.18, 40.441]], "species": ["Hf", "Hf", "Hf", "Hf", "Si", "Si", "Si", "Si", "Si", "Si", "Si", "Si", "Hf", "Hf", "Hf", "Hf", "Hf", "Hf", "Hf", "Hf", "As", "As", "As", "As", "As", "Hf", "As", "In", "In", "In", "In", "In", "As", "As", "As", "As", "As", "In", "In", "In", "In", "In", "As", "As", "As", "As", "As", "In", "In", "In", "In", "In", "As", "As", "As", "As", "As", "In", "In", "In", "In", "In", "As", "As", "As", "As", "As", "In", "In", "In", "In", "In", "As", "As", "As", "As", "As", "In", "In", "In", "In", "In", "As", "As", "As", "As", "As", "In", "In", "In", "In", "In", "As", "As", "As", "As", "As", "In", "In", "In", "In", "In", "As", "As", "As", "As", "As", "As", "As", "Hf", "Hf", "Hf", "Hf", "Hf", "Hf", "Hf", "Hf", "Si", "Si", "Si", "Si", "Si", "Si", "Si", "Si", "Hf", "Hf", "Hf", "Hf", "Hf", "Hf", "Hf", "Hf", "Si", "Si", "Si", "Si", "Si", "Si", "Si", "Si", "Hf", "Hf", "Hf", "Hf", "Hf", "Hf", "Hf", "Hf", "Si", "Si", "Si", "Si", "Si", "Si", "Si", "Si", "Hf", "Hf", "Hf", "Hf"], "cartesian_positions_angstrom": [[-4.788, 6.448, -17.515], [-1.807, 8.551, -17.505], [0.313, 2.094, -17.466], [1.794, 8.687, -17.455], [-0.164, 10.656, -16.737], [-2.164, 5.791, -16.752], [-4.308, 12.254, -16.703], [1.969, 4.202, -16.696], [-0.006, 7.084, -16.124], [-4.152, 8.656, -16.118], [-6.621, 4.888, -15.929], [-2.082, 2.42, -15.854], [-4.038, 4.328, -15.37], [-0.312, 4.44, -15.276], [2.622, 6.395, -15.192], [-2.534, 10.778, -15.232], [0.553, 9.226, -14.614], [-0.401, 0.816, -14.561], [-6.013, 7.066, -14.533], [-2.367, 7.205, -14.567], [-4.289, 9.043, -13.764], [0.213, 6.683, -13.546], [-4.997, 2.506, -13.319], [0.286, 2.997, -13.081], [-4.09, 5.676, -13.013], [-2.443, 3.437, -13.041], [-4.674, 11.777, -12.818], [2.425, 9.561, -11.883], [-6.32, 6.422, -11.482], [-1.929, 6.567, -11.465], [1.865, 6.299, -11.338], [-2.454, 10.976, -11.404], [-2.114, 4.154, -10.258], [-2.216, 8.742, -9.971], [-6.393, 8.504, -9.87], [-6.509, 4.399, -9.838], [2.099, 8.363, -9.644], [-0.061, 4.285, -8.539], [-4.177, 4.352, -8.55], [-0.126, 8.708, -8.314], [-4.283, 8.633, -8.324], [0.011, 0.028, -8.279], [0.001, 10.895, -6.878], [-4.3, 6.434, -6.881], [-4.305, 10.796, -6.827], [-0.013, 2.224, -6.856], [-0.031, 6.44, -6.918], [2.16, 6.478, -5.344], [-2.16, 2.16, -5.344], [-2.16, 6.478, -5.344], [-2.16, 10.797, -5.344], [-6.478, 6.478, -5.344], [2.16, 8.638, -3.818], [-2.16, 4.319, -3.818], [-2.16, 8.638, -3.818], [-6.478, 4.319, -3.818], [2.16, 4.319, -3.818], [-4.319, 8.638, -2.29], [0.0, 0.0, -2.29], [0.0, 4.319, -2.29], [0.0, 8.638, -2.29], [-4.319, 4.319, -2.29], [-4.319, 10.797, -0.764], [0.0, 2.16, -0.764], [0.0, 6.478, -0.764], [-4.319, 2.16, -0.764], [-4.319, 6.478, -0.764], [-2.16, 6.478, 0.764], [-2.16, 10.797, 0.764], [-6.478, 6.478, 0.764], [2.16, 6.478, 0.764], [-2.16, 2.16, 0.764], [-2.16, 8.638, 2.29], [-6.478, 4.319, 2.29], [2.16, 4.319, 2.29], [2.16, 8.638, 2.29], [-2.16, 4.319, 2.29], [0.0, 4.319, 3.818], [0.0, 8.638, 3.818], [-4.319, 4.319, 3.818], [-4.319, 8.638, 3.818], [4.319, 8.638, 3.818], [0.0, 6.478, 5.344], [-4.319, 2.16, 5.344], [-4.319, 6.478, 5.344], [-4.319, 10.797, 5.344], [0.0, 2.16, 5.344], [-6.467, 6.473, 6.887], [2.192, 6.465, 6.824], [-2.178, 2.177, 6.869], [-2.202, 6.534, 6.885], [-2.156, 10.779, 6.907], [2.12, 8.619, 8.302], [-6.429, 8.662, 8.377], [-2.241, 4.353, 8.382], [-6.577, 4.316, 8.422], [-2.129, 8.646, 8.526], [-0.007, 4.816, 9.787], [0.067, 7.706, 9.78], [-4.404, 4.412, 9.923], [-0.14, 0.212, 9.953], [-4.336, 8.786, 10.009], [-0.325, 2.598, 11.241], [-5.124, 6.493, 11.512], [-4.02, 11.114, 11.724], [1.516, 8.58, 11.838], [-4.618, 2.946, 12.315], [-2.06, 6.771, 12.417], [1.73, 5.079, 12.438], [-4.247, 8.648, 13.143], [-2.054, 2.108, 13.157], [-7.127, 6.747, 13.18], [-0.619, 8.901, 13.297], [-4.066, 5.172, 13.843], [2.445, 7.239, 13.896], [-2.646, 11.626, 13.881], [-0.497, 5.238, 14.028], [-0.234, 0.701, 14.563], [-2.47, 7.251, 14.741], [2.058, 4.529, 14.777], [-4.395, 2.397, 14.782], [-6.433, 5.267, 15.296], [-2.307, 3.688, 15.341], [0.112, 7.446, 15.375], [-4.456, 10.129, 15.372], [0.253, 2.941, 16.122], [-1.887, 9.477, 16.129], [-4.795, 7.368, 16.124], [1.716, 9.559, 16.148], [-1.835, 5.87, 16.909], [-3.989, 12.349, 16.891], [-4.736, 3.837, 16.923], [1.749, 5.985, 16.956], [-4.326, 9.563, 17.706], [-2.18, 3.101, 17.71], [-0.196, 7.999, 17.695], [-6.678, 5.805, 17.679], [-0.051, 4.423, 18.37], [-2.207, 10.924, 18.384], [-4.167, 6.043, 18.385], [2.317, 8.201, 18.391], [0.362, 10.215, 19.16], [-6.12, 8.033, 19.143], [-2.534, 8.148, 19.174], [-0.379, 1.652, 19.149], [0.404, 6.626, 19.919], [-6.046, 4.477, 19.942], [-2.498, 4.55, 19.938], [-4.643, 11.042, 19.929], [-2.078, 10.348, 20.724], [0.072, 3.83, 20.698], [2.038, 8.735, 20.714], [-4.417, 6.569, 20.709], [2.194, 5.19, 21.368], [-4.268, 3.034, 21.394], [-1.926, 6.774, 21.398], [-8.385, 4.628, 21.391], [-1.705, 2.314, 22.189], [-3.853, 8.795, 22.129], [-0.307, 8.901, 22.184], [-6.76, 6.746, 22.165]]}}, {"contact_face": "(100)", "contact_strains_percent": [0.0, -5.4], "area_angstrom2": 111.9, "formula": "As56Hf49In48Si36", "electron_barrier_eV": -0.44, "hole_barrier_eV": 0.69, "interface_energy_J_per_m2": 0.78, "rough_electron_barriers_at_the_semiconductors_upper_and_lower_faces_from_the_field_in_its_middle_eV": [-0.51, -0.37], "k_mesh": [4, 2, 1], "largest_force_eV_per_angstrom": 0.124, "relaxation_settled": true, "thickest_mixed_layer_angstrom": 0.7, "contact_atoms": 85, "contact_atoms_over_3.6_angstrom_from_the_semiconductors": 60, "structure_from_the_learned_potential": {"lattice_angstrom": [[4.319, 4.319, 0.0], [-12.957, 12.957, 0.0], [4.171, -2.236, 38.975]], "species": ["Si", "Si", "Si", "Si", "Si", "Si", "Si", "Si", "Si", "Si", "Si", "Si", "Hf", "Hf", "Hf", "Hf", "Hf", "Hf", "Hf", "Hf", "Hf", "Hf", "Hf", "Hf", "As", "As", "As", "As", "As", "Hf", "As", "In", "As", "In", "In", "In", "In", "In", "As", "As", "As", "As", "As", "As", "In", "In", "In", "In", "In", "In", "As", "As", "As", "As", "As", "As", "In", "In", "In", "In", "In", "In", "As", "As", "As", "As", "As", "As", "In", "In", "In", "In", "In", "In", "As", "As", "As", "As", "As", "As", "In", "In", "In", "In", "In", "In", "As", "As", "As", "As", "As", "As", "In", "In", "In", "In", "In", "In", "As", "As", "As", "As", "As", "As", "In", "In", "In", "In", "In", "In", "As", "As", "As", "As", "As", "As", "In", "In", "In", "In", "In", "In", "As", "As", "As", "As", "As", "As", "As", "Hf", "Hf", "Hf", "Hf", "Hf", "Hf", "Hf", "Hf", "Hf", "Hf", "Hf", "Hf", "Si", "Si", "Si", "Si", "Si", "Si", "Si", "Si", "Si", "Si", "Si", "Si", "Hf", "Hf", "Hf", "Hf", "Hf", "Hf", "Hf", "Hf", "Hf", "Hf", "Hf", "Hf", "Si", "Si", "Si", "Si", "Si", "Si", "Si", "Si", "Si", "Si", "Si", "Si", "Hf", "Hf", "Hf", "Hf", "Hf", "Hf", "Hf", "Hf", "Hf", "Hf", "Hf", "Hf"], "cartesian_positions_angstrom": [[-9.769, 11.976, -16.96], [-6.133, 11.239, -16.897], [-3.358, 5.464, -16.782], [0.304, 4.727, -16.774], [3.897, 4.065, -16.805], [-2.654, 10.548, -16.775], [-8.203, 10.204, -16.386], [-7.476, 15.287, -16.327], [-4.636, 9.459, -16.25], [-1.062, 8.773, -16.172], [1.908, 3.004, -16.161], [-1.725, 3.706, -16.104], [-7.718, 12.824, -15.519], [-1.324, 6.312, -15.341], [-11.282, 13.515, -15.35], [-5.013, 7.055, -15.262], [2.268, 5.588, -15.194], [-4.285, 12.134, -15.124], [-9.932, 10.716, -14.47], [-6.48, 9.956, -14.422], [-9.146, 15.637, -14.272], [-3.59, 4.106, -14.22], [0.166, 3.364, -14.209], [-2.88, 9.213, -14.224], [-3.106, 6.685, -13.404], [-9.335, 13.117, -13.376], [-0.106, 0.827, -13.321], [0.244, 5.864, -13.172], [-4.659, 10.701, -12.674], [-6.666, 12.794, -12.672], [-8.484, 9.631, -12.61], [-6.45, 7.587, -12.512], [-0.948, 9.52, -12.326], [-11.424, 11.638, -11.909], [-1.859, 2.336, -11.719], [2.145, 2.539, -11.723], [-1.811, 6.382, -11.101], [-6.603, 10.527, -10.622], [-2.005, 8.731, -10.028], [2.164, 4.555, -10.003], [-10.931, 13.34, -9.994], [-6.617, 13.078, -9.969], [-2.088, 4.172, -9.844], [-6.451, 8.115, -9.827], [-4.19, 8.53, -8.445], [-8.802, 13.001, -8.425], [4.248, 4.412, -8.416], [-4.406, 12.881, -8.397], [0.108, 4.347, -8.366], [-4.299, 4.292, -8.35], [-8.652, 10.792, -6.941], [-8.645, 15.167, -6.917], [-4.295, 6.444, -6.85], [-4.335, 10.709, -6.908], [0.014, 2.199, -6.85], [0.001, 6.476, -6.842], [-2.16, 10.797, -5.344], [-6.478, 10.797, -5.344], [2.16, 6.478, -5.344], [-2.16, 6.478, -5.344], [-10.797, 10.797, -5.344], [2.16, 2.16, -5.344], [-6.478, 8.638, -3.818], [-6.478, 12.957, -3.818], [-2.16, 4.319, -3.818], [-2.16, 8.638, -3.818], [-10.797, 12.957, -3.818], [2.16, 4.319, -3.818], [0.0, 8.638, -2.29], [-4.319, 8.638, -2.29], [-8.638, 17.276, -2.29], [0.0, 4.319, -2.29], [-4.319, 12.957, -2.29], [-8.638, 12.957, -2.29], [-4.319, 6.478, -0.764], [-4.319, 10.797, -0.764], [0.0, 2.16, -0.764], [0.0, 6.478, -0.764], [-8.638, 10.797, -0.764], [-8.638, 15.116, -0.764], [2.16, 6.478, 0.764], [-2.16, 6.478, 0.764], [-10.797, 10.797, 0.764], [2.16, 2.16, 0.764], [-2.16, 10.797, 0.764], [-6.478, 10.797, 0.764], [-2.16, 4.319, 2.29], [-2.16, 8.638, 2.29], [-10.797, 12.957, 2.29], [2.16, 4.319, 2.29], [-6.478, 8.638, 2.29], [-6.478, 12.957, 2.29], [-8.638, 17.276, 3.818], [0.0, 4.319, 3.818], [-4.319, 12.957, 3.818], [-8.638, 12.957, 3.818], [0.0, 8.638, 3.818], [-4.319, 8.638, 3.818], [0.0, 2.16, 5.344], [0.0, 6.478, 5.344], [-8.638, 10.797, 5.344], [-8.638, 15.116, 5.344], [-4.319, 6.478, 5.344], [-4.319, 10.797, 5.344], [-10.788, 10.744, 6.807], [2.138, 2.222, 6.829], [-2.155, 10.751, 6.891], [-6.455, 10.744, 6.837], [2.152, 6.513, 6.865], [-2.166, 6.532, 6.896], [-10.891, 12.941, 8.227], [-6.366, 12.915, 8.377], [-6.39, 8.642, 8.433], [-2.25, 4.33, 8.444], [2.1, 4.348, 8.451], [-2.189, 8.649, 8.509], [-8.679, 12.977, 9.567], [-8.636, 17.104, 9.881], [-8.54, 8.888, 9.913], [-0.105, 4.297, 9.951], [-0.041, 8.628, 10.107], [-4.328, 8.94, 10.116], [-8.576, 14.838, 11.364], [-9.019, 11.162, 11.402], [0.787, 2.023, 11.432], [-4.251, 6.739, 12.096], [-0.56, 6.024, 12.12], [2.79, 5.345, 12.118], [-3.658, 11.783, 12.148], [-3.958, 9.275, 13.047], [-0.225, 8.556, 13.053], [-0.881, 3.543, 13.106], [2.667, 2.872, 13.129], [-7.484, 9.956, 13.136], [-6.69, 15.126, 13.151], [-8.854, 12.903, 13.916], [-2.423, 6.391, 14.046], [-6.062, 7.114, 14.056], [0.477, 0.681, 14.089], [-5.391, 12.168, 14.158], [1.176, 5.701, 14.182], [-2.045, 9.002, 14.923], [-2.723, 3.97, 14.977], [-5.639, 9.71, 15.031], [-8.49, 15.539, 15.07], [0.883, 3.265, 15.072], [-9.221, 10.474, 15.074], [-10.484, 14.437, 15.586], [-6.963, 13.756, 15.617], [-4.048, 7.961, 15.586], [-0.443, 7.271, 15.608], [-1.123, 2.215, 15.648], [-7.67, 8.682, 15.632], [-10.834, 12.023, 16.625], [-7.253, 11.292, 16.611], [2.851, 4.087, 16.64], [-4.366, 5.511, 16.558], [-0.758, 4.805, 16.604], [-3.649, 10.546, 16.577], [-8.692, 14.182, 17.627], [-5.108, 13.461, 17.606], [0.702, 1.92, 17.626], [-2.197, 7.68, 17.572], [1.407, 6.956, 17.601], [-5.798, 8.403, 17.583], [-9.092, 11.588, 18.603], [-5.484, 10.857, 18.568], [-8.358, 16.612, 18.638], [-2.593, 5.081, 18.561], [1.0, 4.359, 18.625], [-1.863, 10.125, 18.536], [-10.66, 13.336, 19.222], [-7.077, 12.624, 19.178], [3.022, 5.411, 19.209], [-4.167, 6.833, 19.126], [-0.578, 6.118, 19.161], [-3.466, 11.893, 19.122], [-6.736, 15.054, 20.192], [-7.476, 10.028, 20.12], [2.617, 2.811, 20.224], [-0.24, 8.558, 20.121], [-1.004, 3.534, 20.199], [-3.829, 9.292, 20.084], [-8.886, 12.903, 21.206], [-5.292, 12.206, 21.116], [0.465, 0.647, 21.224], [-2.418, 6.395, 21.129], [1.161, 5.684, 21.19], [-6.01, 7.144, 21.07]]}, "structure_relaxed_in_r2scan": {"lattice_angstrom": [[4.319, 4.319, 0.0], [-12.957, 12.957, 0.0], [4.134, -2.234, 38.988]], "species": ["Si", "Si", "Si", "Si", "Si", "Si", "Si", "Si", "Si", "Si", "Si", "Si", "Hf", "Hf", "Hf", "Hf", "Hf", "Hf", "Hf", "Hf", "Hf", "Hf", "Hf", "Hf", "As", "As", "As", "As", "As", "Hf", "As", "In", "As", "In", "In", "In", "In", "In", "As", "As", "As", "As", "As", "As", "In", "In", "In", "In", "In", "In", "As", "As", "As", "As", "As", "As", "In", "In", "In", "In", "In", "In", "As", "As", "As", "As", "As", "As", "In", "In", "In", "In", "In", "In", "As", "As", "As", "As", "As", "As", "In", "In", "In", "In", "In", "In", "As", "As", "As", "As", "As", "As", "In", "In", "In", "In", "In", "In", "As", "As", "As", "As", "As", "As", "In", "In", "In", "In", "In", "In", "As", "As", "As", "As", "As", "As", "In", "In", "In", "In", "In", "In", "As", "As", "As", "As", "As", "As", "As", "Hf", "Hf", "Hf", "Hf", "Hf", "Hf", "Hf", "Hf", "Hf", "Hf", "Hf", "Hf", "Si", "Si", "Si", "Si", "Si", "Si", "Si", "Si", "Si", "Si", "Si", "Si", "Hf", "Hf", "Hf", "Hf", "Hf", "Hf", "Hf", "Hf", "Hf", "Hf", "Hf", "Hf", "Si", "Si", "Si", "Si", "Si", "Si", "Si", "Si", "Si", "Si", "Si", "Si", "Hf", "Hf", "Hf", "Hf", "Hf", "Hf", "Hf", "Hf", "Hf", "Hf", "Hf", "Hf"], "cartesian_positions_angstrom": [[-9.782, 11.934, -16.994], [-6.147, 11.215, -16.948], [-3.357, 5.425, -16.836], [0.28, 4.693, -16.812], [3.872, 4.018, -16.863], [-2.656, 10.527, -16.826], [-8.202, 10.177, -16.42], [-7.491, 15.253, -16.328], [-4.64, 9.421, -16.278], [-1.055, 8.72, -16.211], [1.875, 2.957, -16.144], [-1.73, 3.653, -16.107], [-7.737, 12.774, -15.559], [-1.335, 6.268, -15.375], [-11.305, 13.454, -15.396], [-4.978, 7.003, -15.329], [2.271, 5.528, -15.259], [-4.297, 12.1, -15.214], [-9.916, 10.663, -14.508], [-6.471, 9.93, -14.443], [-9.176, 15.569, -14.282], [-3.601, 4.068, -14.237], [0.13, 3.325, -14.162], [-2.871, 9.183, -14.272], [-3.074, 6.676, -13.401], [-9.314, 13.06, -13.36], [-0.13, 0.744, -13.395], [0.296, 5.882, -13.172], [-4.66, 10.655, -12.684], [-6.677, 12.786, -12.696], [-8.476, 9.546, -12.625], [-6.387, 7.594, -12.585], [-0.892, 9.581, -12.414], [-11.423, 11.577, -11.956], [-1.698, 2.545, -11.752], [2.032, 2.692, -11.721], [-1.712, 6.5, -11.08], [-6.492, 10.51, -10.588], [-2.055, 8.846, -9.964], [2.177, 4.714, -9.992], [-10.934, 13.347, -10.057], [-6.611, 13.062, -9.965], [-2.127, 4.302, -9.783], [-6.44, 8.072, -9.832], [-4.181, 8.489, -8.41], [-8.832, 13.001, -8.465], [4.267, 4.411, -8.444], [-4.387, 12.877, -8.399], [0.106, 4.365, -8.386], [-4.343, 4.316, -8.328], [-8.656, 10.797, -6.936], [-8.648, 15.159, -6.912], [-4.306, 6.441, -6.796], [-4.339, 10.706, -6.894], [0.019, 2.2, -6.849], [0.004, 6.483, -6.825], [-2.16, 10.797, -5.344], [-6.478, 10.797, -5.344], [2.16, 6.478, -5.344], [-2.16, 6.478, -5.344], [-10.797, 10.797, -5.344], [2.16, 2.16, -5.344], [-6.478, 8.638, -3.818], [-6.478, 12.957, -3.818], [-2.16, 4.319, -3.818], [-2.16, 8.638, -3.818], [-10.797, 12.957, -3.818], [2.16, 4.319, -3.818], [0.0, 8.638, -2.29], [-4.319, 8.638, -2.29], [-8.638, 17.276, -2.29], [0.0, 4.319, -2.29], [-4.319, 12.957, -2.29], [-8.638, 12.957, -2.29], [-4.319, 6.478, -0.764], [-4.319, 10.797, -0.764], [0.0, 2.16, -0.764], [0.0, 6.478, -0.764], [-8.638, 10.797, -0.764], [-8.638, 15.116, -0.764], [2.16, 6.478, 0.764], [-2.16, 6.478, 0.764], [-10.797, 10.797, 0.764], [2.16, 2.16, 0.764], [-2.16, 10.797, 0.764], [-6.478, 10.797, 0.764], [-2.16, 4.319, 2.29], [-2.16, 8.638, 2.29], [-10.797, 12.957, 2.29], [2.16, 4.319, 2.29], [-6.478, 8.638, 2.29], [-6.478, 12.957, 2.29], [-8.638, 17.276, 3.818], [0.0, 4.319, 3.818], [-4.319, 12.957, 3.818], [-8.638, 12.957, 3.818], [0.0, 8.638, 3.818], [-4.319, 8.638, 3.818], [0.0, 2.16, 5.344], [0.0, 6.478, 5.344], [-8.638, 10.797, 5.344], [-8.638, 15.116, 5.344], [-4.319, 6.478, 5.344], [-4.319, 10.797, 5.344], [-10.785, 10.738, 6.825], [2.145, 2.291, 6.832], [-2.158, 10.768, 6.907], [-6.453, 10.738, 6.861], [2.149, 6.553, 6.87], [-2.16, 6.55, 6.9], [-10.78, 12.988, 8.169], [-6.324, 12.92, 8.399], [-6.391, 8.644, 8.46], [-2.22, 4.365, 8.442], [2.12, 4.405, 8.454], [-2.154, 8.66, 8.502], [-8.622, 13.02, 9.624], [-8.528, 17.155, 9.774], [-8.522, 8.931, 10.001], [-0.078, 4.32, 9.999], [0.004, 8.642, 10.135], [-4.3, 8.939, 10.138], [-8.596, 14.995, 11.272], [-9.072, 11.228, 11.453], [0.679, 1.998, 11.45], [-4.284, 6.727, 12.107], [-0.621, 5.972, 12.151], [2.743, 5.249, 12.181], [-3.697, 11.801, 12.19], [-3.961, 9.257, 13.054], [-0.258, 8.509, 13.051], [-0.925, 3.5, 13.142], [2.626, 2.79, 13.137], [-7.529, 9.973, 13.165], [-6.75, 15.087, 13.144], [-8.955, 12.857, 14.121], [-2.479, 6.374, 14.111], [-6.074, 7.1, 14.103], [0.428, 0.628, 14.166], [-5.401, 12.145, 14.222], [1.131, 5.667, 14.233], [-2.062, 8.981, 14.944], [-2.768, 3.935, 15.009], [-5.665, 9.687, 15.02], [-8.535, 15.473, 15.091], [0.846, 3.214, 15.096], [-9.266, 10.41, 15.097], [-10.543, 14.398, 15.676], [-7.002, 13.709, 15.665], [-4.069, 7.943, 15.645], [-0.482, 7.231, 15.659], [-1.166, 2.174, 15.701], [-7.686, 8.655, 15.675], [-10.877, 11.973, 16.637], [-7.274, 11.253, 16.61], [2.81, 4.049, 16.642], [-4.392, 5.488, 16.565], [-0.788, 4.766, 16.612], [-3.679, 10.524, 16.567], [-8.73, 14.133, 17.675], [-5.152, 13.418, 17.643], [0.66, 1.883, 17.685], [-2.226, 7.639, 17.624], [1.374, 6.917, 17.66], [-5.836, 8.362, 17.628], [-9.126, 11.54, 18.603], [-5.517, 10.811, 18.559], [-8.396, 16.567, 18.631], [-2.622, 5.047, 18.557], [0.966, 4.32, 18.62], [-1.9, 10.087, 18.531], [-10.707, 13.305, 19.249], [-7.125, 12.599, 19.206], [2.976, 5.385, 19.229], [-4.217, 6.81, 19.149], [-0.618, 6.096, 19.187], [-3.522, 11.872, 19.144], [-6.792, 15.027, 20.169], [-7.511, 9.992, 20.095], [2.568, 2.786, 20.179], [-0.288, 8.54, 20.084], [-1.048, 3.51, 20.159], [-3.879, 9.266, 20.054], [-8.938, 12.862, 21.223], [-5.351, 12.168, 21.142], [0.411, 0.608, 21.236], [-2.458, 6.374, 21.14], [1.122, 5.651, 21.208], [-6.071, 7.116, 21.086]]}}], "notes_on_the_results": {"notes": ["in cells 1, 2 and 3 the two interfaces together are rich in the semiconductor's anions, as the search could choose among a face's endings and add atoms; a real contact with fewer to draw on could have another barrier", "at electron barriers under 0.11 eV the Fermi level is inside r²SCAN's own conduction band, whose electrons may hold the barrier up", "the search could add or remove atoms at the chemical potentials given, as if from a reservoir, and the interface energy includes what that gained; had the two crystals been their only source, with pure elements left over, the same cells would give 1.63 J/m², or less if those elements reacted in turn"]}, "run_times": ["structure search with the learned potential PET-MAD, 4 runs (161 to 189 atoms): 615 to 981 s each on 16 vCPUs (Intel Xeon).", "r²SCAN relaxation in our DFT code, 2 runs (189 atoms): 312 to 425 s each on 60 vCPUs (AMD EPYC, Intel Xeon).", "r²SCAN single point in our DFT code (189 atoms): 728 s on 60 vCPUs (AMD EPYC).", "r²SCAN relaxation in our DFT code (161 atoms): 245 s on 16 vCPUs (AMD EPYC).", "r²SCAN single point in our DFT code, 2 runs (161 to 189 atoms): 239 to 374 s each on 60 vCPUs (AMD EPYC)."]}